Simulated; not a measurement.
{"formula": "LaIrCuGe2", "space_group": "I-4m2", "property": "relaxed structure and formation energy", "method": {"name": "r²SCAN", "program": "dft", "known_error": "On alloys and other crystals with few anions or none in our tests, it missed measured formation enthalpies by 0.05 eV per atom and volumes by 1.5% on average. Its competing phases and elements may have used any of our builds. Put on one zero, their energies agreed within 0.13 meV per atom in nine of ten, but about one magnetic run in fifty ended in another state."}, "notes": ["A learned potential took the relaxation's first steps, and DFT finished it. No distortion of lower symmetry was looked for, except any that an order of spins or orbitals brings, so the crystal may be unstable against one.", "The values with spin–orbit coupling rest on a further run, with no atom moved. All the others leave it out.", "The hull is built from a list of measured and predicted phases of these elements, in the same method. Most of those were relaxed by a learned potential and then loosely by DFT, which in a few left the potential's cell as it was.", "In our tests the cohesive energies of 22 transition metals missed by 0.4 eV per atom on average, and a compound carries its elements' errors in proportion.", "The states at the Fermi level are averaged over about 0.1 eV.", "The formation energy is relative to double hcp La, fcc Ir, fcc Cu and diamond Ge.", "Our list of phases has no other structure of this formula, so none was compared."], "values": {"formation_energy_eV_per_atom": -0.638, "energy_above_hull_meV_per_atom": 97, "cohesive_energy_eV_per_atom": 5.18, "band_gap_eV": 0.0, "states_at_fermi_level_per_eV_per_atom": 0.61, "unenhanced_sommerfeld_coefficient_mJ_per_K2_per_mol_of_atoms": 1.44, "density_g_per_cm3": 9.65, "volume_Å3_per_atom": 18.59, "magnetic_order": "none", "formation_energy_with_spin_orbit_eV_per_atom": -0.64, "band_gap_with_spin_orbit_eV": 0.0, "states_at_fermi_level_with_spin_orbit_per_eV_per_atom": 0.49, "dimensions_of_bonding": 3, "is_polar": false, "nearest_neighbours_Å": {"Cu–Ge": 2.47, "Ir–Ge": 2.47, "La–Ge": 3.26}, "neighbours": {"La": "8 Ge at 3.26 Å, 4 Ir at 3.36 Å and 4 Cu at 3.36 Å [2 more Ge at 3.90 Å]", "Ir": "4 Ge at 2.47 Å, 4 Cu at 2.98 Å and 4 La at 3.36 Å", "Cu": "4 Ge at 2.47 Å, 4 Ir at 2.98 Å and 4 La at 3.36 Å", "Ge": "2 Ir at 2.47 Å, 2 Cu at 2.47 Å, 1 Ge at 2.64 Å and 4 La at 3.26 Å [1 more La at 3.90 Å]"}, "lowest_mixture_of_other_formulas": [{"formula": "LaCu2Ge2", "space_group": "I4/mmm", "share_of_atoms": 0.5, "formation_energy_eV_per_atom": -0.601, "structure_is_from": "the Materials Project"}, {"formula": "LaIr2Ge2", "space_group": "P4/nmm", "share_of_atoms": 0.5, "formation_energy_eV_per_atom": -0.869, "structure_is_from": "the Materials Project"}], "energy_above_that_mixture_meV_per_atom": 97}, "structure": {"cell": {"a": 4.22, "c": 10.435}, "sites": [["La", "2a", 0, 0, 0], ["Ir", "2c", 0, 0.5, 0.25], ["Cu", "2d", 0, 0.5, 0.75], ["Ge", "4e", 0, 0, 0.3733]], "relaxed_in": "r²SCAN", "before_relaxation": {"source": "a calculated one from the Alexandria database", "space_group": "I-4m2", "cell": {"a": 4.248, "c": 10.475}, "sites": [["La", "2a", 0, 0, 0], ["Ir", "2c", 0, 0.5, 0.25], ["Cu", "2d", 0, 0.5, 0.75], ["Ge", "4e", 0, 0, 0.3746]]}}, "notes_on_the_results": {"notes": ["No lower state came from starting with parallel or opposed spins."]}, "run_times": {"relaxation_and_ground_state": ["The learned potential PET-MAD, first guess at the structure, which DFT may not use (5 atoms): 13 s on 4 vCPUs (AMD EPYC).", "r²SCAN single point, 10 runs: from 5 s (5 atoms, 400 k-points, light settings) to 34 s (10 atoms, 200 k-points, spin-polarised, light settings) on 4 vCPUs, summing to 2.1 min.", "r²SCAN single point (10 atoms, 288 k-points, spin-polarised, light settings): 16 s on 16 vCPUs (AMD EPYC).", "r²SCAN relaxation (5 atoms, 400 k-points, 5 steps): 10 s on 4 vCPUs (AMD EPYC).", "r²SCAN single point with band energies (5 atoms, 512 k-points, bands at 210 k-points): 32 s on 4 vCPUs (Intel Xeon).", "r²SCAN single point with density of states (5 atoms, 243 k-points, 1,944-point k-mesh for the density of states): 22 s on 4 vCPUs (Intel Xeon).", "r²SCAN+SOC single point with density of states (5 atoms, 243 k-points, 1,944-point k-mesh for the density of states): 13 s on 16 vCPUs (AMD EPYC).", "Together these used 21 vCPU-minutes."]}}